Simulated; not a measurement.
{"formula": "La4FeRu3As4O4", "space_group": "P-42m", "property": "band gap", "method": {"name": "HSE06, without phonons or spin–orbit coupling", "program": "dft", "known_error": "In our tests HSE06 left no gap in two magnets that are measured to have one of about 1 eV or more."}, "notes": ["The calculation keeps the crystal's symmetry, so it could miss a gap that needs orbitals or charges to order, or atoms to pair.", "Spin–orbit coupling, which is left out, can open a gap in a partly filled 4d or 5d shell.", "The remaining notes are on the crystal's structure and ground state.", "r²SCAN can give a metal moments that are too large, or that the real one lacks, and can choose the wrong order."], "caution": "The crystal's structure or ground state is in some doubt; see the notes after the results.", "structure": {"cell": {"a": 5.779, "c": 8.699}, "sites": [["La", "4n", 0.2504, 0.2504, 0.3602], ["Fe", "1a", 0, 0, 0], ["Ru", "1d", 0.5, 0.5, 0], ["Ru", "2e", 0.5, 0, 0], ["As", "4n", 0.252, 0.252, 0.8494], ["O", "1b", 0.5, 0.5, 0.5], ["O", "1c", 0, 0, 0.5], ["O", "2f", 0.5, 0, 0.5]], "relaxed_in": "r²SCAN", "starting_structure": "a calculated one from the Materials Project"}, "values": {"band_gap_eV": 0.0}, "ground_state": {"method": "r²SCAN", "program": "dft", "energy_above_hull_meV_per_atom": 29, "band_gap_eV": 0.0, "magnetic_order": "ferromagnetic", "kind_of_order_is_decided_in_this_method": false}, "notes_on_the_results": {"notes": ["Neither spin has a gap at the Fermi level in HSE06.", "The remaining notes are on the crystal's structure and ground state.", "Another structure of this formula, one from the Materials Project in space group P-4m2, lies 8 meV per atom below the crystal.", "The magnetic order is undecided, since the lowest states are too close to rank with confidence."]}, "run_times": {"this_property": ["HSE06 single point with band energies (16 atoms, 75 k-points, bands at 8 k-points, spin-polarised): 15 min on 16 vCPUs (AMD EPYC).", "HSE06 single point with band energies (16 atoms, 75 k-points, bands at 8 k-points, spin-polarised): 7.9 min on 32 vCPUs (AMD EPYC).", "PBEsol+U single point, 2 runs (16 atoms, 8 k-points, spin-polarised): 8 to 14 s each on 4 vCPUs (Intel Xeon).", "PBEsol+U search for the lowest filling of the orbitals (16 atoms, 8 k-points, spin-polarised, light settings): 31 s on 4 vCPUs (Intel Xeon 6975P-C).", "Together these used 8.2 vCPU-hours."]}}